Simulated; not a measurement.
{"formula": "Zr10WSb5", "space_group": "I422", "property": "Bader charges", "method": {"name": "r²SCAN, with Bader's analysis of the density", "program": "our DFT code", "known_error": "In our tests on over 100 crystals, our DFT code's and VASP's mean charges of an element differed by 0.01 e in the median, and by about 0.3 e at most, in perchlorates, where our DFT code's match a calculation with all the electrons."}, "notes": ["Sites are numbered by element in the order of the structure's list, and are given only where an element's atoms differ by 0.05 e or more.", "A Bader charge is not an oxidation state: in a salt it's usually smaller, and in an alloy it also counts how the atoms share the space.", "Our own script averages the atoms' charges, and gives any maximum of the density on a bond between two like atoms of a non-metal or metalloid to those atoms.", "Electrons between the atoms, as in an electride, count as an atom's unless the density has a maximum there.", "The values leave out spin–orbit coupling."], "values": {"mean_charges_e": {"Zr": 1.02, "W": -1.79, "Sb": -1.69}, "charges_of_unlike_sites_e": {"Zr1": 0.82, "Zr2": 1.08, "Sb1": -1.63, "Sb2": -1.71}, "mean_basin_volumes_Å3": {"Zr": 17.6, "W": 26.3, "Sb": 30.1}}, "structure": {"cell": {"a": 11.198, "c": 5.632}, "sites": [["Zr", "4c", 0, 0.5, 0], ["Zr", "16k", 0.0772, 0.215, 0.2418], ["W", "2a", 0, 0, 0], ["Sb", "2b", 0, 0, 0.5], ["Sb", "8j", 0.1624, 0.6624, 0.25]], "relaxed_in": "r²SCAN", "starting_structure": "a calculated one, made by putting other elements into a structure from the Materials Project or the Crystallography Open Database and relaxing it with the learned potential PET-OMat"}, "ground_state": {"method": "r²SCAN", "program": "our DFT code", "energy_above_hull_meV_per_atom": 40, "magnetic_order": "none"}, "run_times": {"this_property": ["Our DFT code, r²SCAN single point with Bader charges (16 atoms, 320 k-points): 23 s on 16 vCPUs (AMD EPYC)."]}}